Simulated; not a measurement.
{"formula": "FeNbF6", "space_group": "P-1", "property": "band gap and magnetic moments under pressure", "method": {"name": "r²SCAN+U (U = 2.5 eV on Fe), from cells of slightly less and more volume with the shape and atoms relaxed, at 0 K", "program": "dft", "known_error": "In our tests of r²SCAN on nine mostly stiff crystals without moments, the gap's dE/d ln V was on average 1.0 eV from the measured one and its dE/dP 7 meV per GPa, though a soft crystal's error per GPa can be many times that, and those tests say nothing of a magnet's slopes."}, "notes": ["The remaining notes are on the crystal's structure and ground state.", "A non-collinear magnetic order, of which none was calculated, may be lower.", "r²SCAN+U can choose the wrong magnetic order, or give one to a crystal that really has none.", "With a U, an order of the d orbitals can distort a crystal far more than it really does."], "caution": "Some of these results are doubtful; see the notes after them.", "structure": {"cell": {"a": 5.168, "b": 5.205, "c": 5.568, "alpha": 63.75, "beta": 65, "gamma": 62}, "sites": [["Fe", "1a", 0, 0, 0], ["Nb", "1h", 0.5, 0.5, 0.5], ["F", "2i", 0.1435, 0.3745, 0.7379], ["F", "2i", 0.2533, 0.8702, 0.2515], ["F", "2i", 0.3665, 0.7384, 0.7497]], "relaxed_in": "r²SCAN+U (U = 2.5 eV on Fe)", "starting_structure": "a calculated one from the Materials Project"}, "values": {"gap_slope_with_pressure_meV_per_GPa": null, "gap_slope_with_log_volume_eV": null, "least_direct_gap_slope_with_log_volume_eV": -0.2, "log_moment_slope_with_log_volume": 0.01, "hydrostatic_bulk_modulus_GPa": 10.7}, "ground_state": {"method": "r²SCAN+U", "program": "dft", "energy_above_hull_meV_per_atom": 2, "band_gap_eV": 0.66, "magnetic_order": "ferrimagnetic"}, "notes_on_the_results": {"notes": ["With 2% less and more volume (steps of 0.02 in ln V), and the shape and atoms relaxed, in the same magnetic order, the pressure changes by +0.25 and −0.18 GPa, which is a bulk modulus of 10.7 GPa. Each 1% of volume changes a by 0.64%, b by 0.56% and c by 0.06%, and the angles too.", "The r²SCAN+U gap changes by −7 meV when squeezed and by −8 meV when stretched. Those make no single slope, as the bottom of the conduction bands moves to another k-point when stretched. The squeezed side alone gives a dE/d ln V of 0.37 eV and the stretched side −0.41, and neither counts as a result.", "The least direct gap changes by +5 meV when squeezed and by −3 meV when stretched, so its dE/d ln V is −0.20 eV and its dE/dP is 18.5 meV per GPa.", "The integral of the spin density's size, which is 0.61 μB per atom, changes by −0.02% when squeezed and by +0.02% when stretched, so d ln m/d ln V is 0.01. The net moment doesn't change.", "A slope of under 1 eV in the volume is within the method's error, so even its sign is unsure.", "The remaining notes are on the crystal's structure and ground state.", "The crystal's relaxation began in space group R-3 with 8 atoms in the primitive cell, and didn't keep that symmetry.", "The crystal has moments on Nb, which has no U, and in our tests on such compounds the gap in r²SCAN+U was typically a third of HSE06's."]}, "run_times": {"this_property": ["r²SCAN+U relaxation in a fixed cell, 11 runs (8 atoms, 7×7×7 k-mesh, spin-polarised): from 18 s (1 step) to 66 s (6 steps) on 16 vCPUs (AMD EPYC), summing to 9.1 min.", "r²SCAN+U single point with band energies, 3 runs (8 atoms, 7×7×7 k-mesh, spin-polarised): from 17 s (bands at 129 k-points) to 25 s (bands at 128 k-points) on 16 vCPUs (AMD EPYC), summing to 59 s.", "Together these used 2.7 vCPU-hours."]}}